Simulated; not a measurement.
{"molecule": "In(dmae)", "what": "How (2-dimethylaminoethoxo)indium ionises, takes up an electron and breaks into ions, in the gas", "formula": "C4H10InNO", "ligands": {"dmae": "2-dimethylaminoethoxo"}, "about": "Each species is calculated as one molecule in vacuum, in its lowest form found. Molecules are chosen to fill series, and some have never been made.", "series": ["The ions of M(dmae), in the gas", "The ions of InX, in the gas", "The ions of InMeₙ(dmae), in the gas", "Ions by the loss of dmae from M(dmae), in the gas", "Ions by the loss of X from InX, in the gas", "Ions by the loss of dmae from InMeₙ(dmae), in the gas"], "method": {"program": "PySCF 2.15.1, with density fitting. Our own code converges most of its orbitals, by direct minimisation, moves the atoms, and does some of its sums in a faster order.", "structures": "Relaxed in ωB97X-D3(BJ) and def2-TZVP (def2-SVP on C and H past 12 atoms), with core potentials beyond Kr, and with diffuse s and p functions for an anion. Differences of its forces gave the harmonic vibrations. Hirshfeld's charges and spins rest on spherical, spin-restricted Hartree–Fock atoms in their ground configurations, with fractional fillings.", "search": "A neutral's shapes, conformers and spins were searched with the learned potential OrbMol-v2, and then with DFT. Each ion was relaxed in its likely spins, first in def2-SVP, from the neutral's structure, from forms that the potential proposed and, with up to 8 atoms, from stretched and bent ones. It's the lowest form that any start reached, even if its bonds changed. Other isomers weren't searched for, and may lie lower. dmae⁺ was also given a start with a hydrogen moved on to its N. For dmae⁺, a low form with other bonds that the search had passed over was then tried in ωB97M-V. Whatever its spin, such a further form is given only if, with the shared terms, it's over 0.05 eV below the first in ωB97M-V, and below it in another functional too.", "energies": "Differences of single points on those structures, with all electrons and scalar relativity (X2C), in x2c-TZVPPall with diffuse s, p and d functions (on H, x2c-TZVPall with a diffuse s). Each electronic state is the lowest found in ωB97X-D3(BJ), and the other methods start from it. Open shells are unrestricted, and so is a singlet where that was found to lower it. The main method is ωB97M-V, whose VV10 term is added after convergence, and B2GP-PLYP is a double hybrid. Each species has the spin that is lowest in ωB97M-V, unless all three other functionals put another lower. PBE0, and r²SCAN more so, tend to spread a hole or an extra electron too widely, which makes such ions too stable. An anion counts only if it holds its electron, in ωB97M-V and at its own structure, since the energy of one that doesn't depends on the basis.", "CCSD(T)": "On BHandHLYP's determinant of the same state, in x2c-QZVPPall with diffuse s to f functions (on H, x2c-TZVPPall with diffuse s and p). The empty orbitals are cut to the natural ones with fillings over about 10⁻⁴, and MP2 adds the rest. The valence is correlated, with the outer core of groups 1 to 12 and the filled d shell of groups 13 and 14. It isn't extrapolated to a complete basis.", "shared_terms": "Every method's value includes the same spin–orbit shift, from two-component X2C with Boettger's screening, in a split-valence basis, with 30% exact and 70% non-collinear Slater exchange, whose spin part is scaled where a transition metal's spin would otherwise change. In tests that scaling itself lowered a state by up to 0.14 eV (2% of an ionisation energy), and which states had it isn't recorded. The shift can also miss much of a degenerate level's lowering, which matters most in small radicals of heavy metals. Adiabatic values and thresholds are for 0 K, with the same unscaled zero-point energies. Vertical ones have none. An affinity is positive where the anion lies below the neutral.", "neutrals_whose_search_was_refined_in_PBE0-D3(BJ)_in_dft": ["In(dmae)", "dmae"]}, "checks_against_measurements": ["On 58 measured vertical ionisation energies of main-group molecules (all closed-shell, and mostly halides, hydrides and organics), ωB97M-V is off by a mean of 0.14 eV (1.3%), which passes the limit of 3% that was set beforehand, as do its trends. It had no case like this one, so this counts as unchecked.", "On 34 measured adiabatic ionisation energies of main-group molecules (mostly small hydrides, halides and alkyls, and none of Ga, In, Sn or Zn), ωB97M-V is off by a mean of 0.16 eV (1.6%), which passes the limit of 3% that was set beforehand, as do its trends. It had no case like this one, so this counts as unchecked.", "On 16 measured thresholds of dissociative ionisation (of halomethanes, three hydrides and three carbonyls), ωB97M-V is off by a mean of 0.25 eV (2.1%), which passes the limit of 3% that was set beforehand, as do its trends. It had no case like this one, so this counts as unchecked.", "Vertical affinities and the other thresholds have no check of their own."], "check_of_the_search": "120 of these molecules, of up to 25 atoms, were drawn at random and calculated again from other starts, with twice the search. Of 63 main-group ones, 59 kept their ionisation energies and adiabatic affinity within 0.05 eV (about 0.5% of an ionisation energy), and in 1 a value changed by over 0.2 eV or only one search found the ion. Of 57 with a transition metal, 54 kept their ionisation energies and adiabatic affinity within 0.05 eV (about 0.5% of an ionisation energy), and in none a value changed by over 0.2 eV or only one search found the ion.", "check_in_a_second_code": "Psi4 1.11 repeated ωB97M-V's single points for 56 small molecules drawn at random, from its own first guess and with no search for the electronic state. Of 99 adiabatic ionisation energies and affinities, 88 agree within 0.02 eV (about 0.2% of an ionisation energy, or 1% of an affinity), and 9 differ by over 0.1 eV. In 8 of those Psi4's total energies are the higher, as they would be if it stopped in a higher state. The median difference is 0.3 meV. ", "doubts": ["One determinant may give only part of the spin–orbit lowering of the free In⁻, so thresholds that produce it may be too high."], "ionisation": {"vertical_ionisation_energy": {"eV": {"ωB97M-V": 7.82, "PBE0-D3(BJ)": 7.59, "r²SCAN-D4": 7.51, "B2GP-PLYP-D3(BJ)": 7.8, "CCSD(T)": 7.87}, "agreement": "They agree on its sign, and span 0.36 eV (5% of ωB97M-V's).", "of_which_eV": {"spin–orbit": 0.0}}, "adiabatic_ionisation_energy": {"eV": {"ωB97M-V": 7.6, "PBE0-D3(BJ)": 7.47, "r²SCAN-D4": 7.39, "B2GP-PLYP-D3(BJ)": 7.59, "CCSD(T)": 7.62}, "agreement": "They agree on its sign, and span 0.23 eV (3% of ωB97M-V's).", "of_which_eV": {"zero-point": 0.03, "spin–orbit": 0.0}}, "the_ion's_relaxation_from_the_neutral's_structure_in_ωB97M-V_eV": -0.24, "the_orbital_that_is_emptied_in_ωB97M-V": {"percent_on": {"In 5s": 39, "O 2p": 25, "In 5p": 16, "N 2p": 6, "C 2p": 5}, "rms_radius_Å": 2.1, "without_that_electron_it_is_a": "doublet"}}, "attachment": {"notes": ["At the neutral's structure, In(dmae)⁻ isn't bound in these calculations, so no vertical affinity is given.", "No form of In(dmae)⁻ was found that holds its electron and lies less than 1 eV above In(dmae), in ωB97X-D3(BJ) and without zero-point energy.", "With its dipole of 4.1 D in ωB97M-V, the neutral may hold an electron very weakly at its own structure, farther out than these bases reach."]}, "breaking": {"a_threshold_is": "The least energy that an electron has to bring, for two parts at rest in their lowest forms. An ion can appear later than that, since no barrier or rate of breaking is calculated, and attachment happens only at the molecule's resonances, which aren't calculated either. A negative threshold means that the step gives out energy. To break a bond into neutrals or an ion pair, an electron usually has to excite the molecule first, which can take several eV more than the energy given. Only the breaks that are listed were calculated, and another, such as one within a ligand or the loss of H2 or HX, may need less.", "breaks": [{"parts": [{"species": "In", "name": "indium atom", "spins": {"In": "doublet", "In⁺": "singlet", "In⁻": "triplet"}, "in_ωB97M-V_eV": {"adiabatic ionisation energy": 5.76, "adiabatic electron affinity": 0.24}}, {"species": "dmae", "name": "2-dimethylaminoethoxyl radical", "spins": {"dmae": "doublet", "dmae⁺": "singlet", "dmae⁻": "singlet"}, "in_ωB97M-V_eV": {"adiabatic ionisation energy, to dmae⁺ (rearranged)": 4.69, "adiabatic electron affinity": 1.74}, "notes": ["dmae⁺ has 1 stretched or broken C–H bond (2.31 Å) and 1 new N–H contact at a bonding distance (1.03 Å).", "In the search's def2-SVP, the lowest form with the neutral's bonds is a triplet 3.1 eV higher, which may not be a minimum."]}], "thresholds": [{"bond dissociation energy at 0 K": "In(dmae) → In + dmae", "eV": {"ωB97M-V": 3.79, "PBE0-D3(BJ)": 3.58, "r²SCAN-D4": 3.54, "B2GP-PLYP-D3(BJ)": 4.02, "CCSD(T)": 3.95}, "agreement": "They agree on its sign, and span 0.48 eV (13% of ωB97M-V's).", "of_which_eV": {"zero-point": -0.09, "spin–orbit": -0.19}}, {"dissociative ionisation": "e⁻ + In(dmae) → In⁺ + dmae + 2 e⁻", "eV": {"ωB97M-V": 9.55, "PBE0-D3(BJ)": 9.41, "r²SCAN-D4": 9.45, "B2GP-PLYP-D3(BJ)": 9.75, "CCSD(T)": 9.71}, "agreement": "They agree on its sign, and span 0.34 eV (4% of ωB97M-V's).", "of_which_eV": {"zero-point": -0.09, "spin–orbit": 0.01}, "dissociation_energy_of_In(dmae)⁺_into_these_in_ωB97M-V_eV": 1.95}, {"dissociative ionisation": "e⁻ + In(dmae) → In + dmae⁺ (rearranged) + 2 e⁻", "eV": {"ωB97M-V": 8.48, "PBE0-D3(BJ)": 8.48, "r²SCAN-D4": 8.61, "B2GP-PLYP-D3(BJ)": 8.58, "CCSD(T)": 8.55}, "agreement": "They agree on its sign, and span 0.13 eV (2% of ωB97M-V's).", "of_which_eV": {"zero-point": 0.04, "spin–orbit": -0.19}, "dissociation_energy_of_In(dmae)⁺_into_these_in_ωB97M-V_eV": 0.88}, {"dissociative attachment": "e⁻ + In(dmae) → In⁻ + dmae", "eV": {"ωB97M-V": 3.55, "PBE0-D3(BJ)": 3.21, "r²SCAN-D4": 3.09, "B2GP-PLYP-D3(BJ)": 3.79, "CCSD(T)": 3.65}, "agreement": "They agree on its sign, and span 0.70 eV (20% of ωB97M-V's).", "of_which_eV": {"zero-point": -0.09, "spin–orbit": -0.08}}, {"dissociative attachment": "e⁻ + In(dmae) → In + dmae⁻", "eV": {"ωB97M-V": 2.06, "PBE0-D3(BJ)": 2.02, "r²SCAN-D4": 2.04, "B2GP-PLYP-D3(BJ)": 2.2, "CCSD(T)": 2.11}, "agreement": "They agree on its sign, and span 0.18 eV (9% of ωB97M-V's).", "of_which_eV": {"zero-point": -0.14, "spin–orbit": -0.19}}, {"ion pair": "e⁻ + In(dmae) → In⁺ + dmae⁻ + e⁻", "eV": {"ωB97M-V": 7.82, "PBE0-D3(BJ)": 7.84, "r²SCAN-D4": 7.95, "B2GP-PLYP-D3(BJ)": 7.93, "CCSD(T)": 7.87}, "agreement": "They agree on its sign, and span 0.13 eV (2% of ωB97M-V's).", "of_which_eV": {"zero-point": -0.14, "spin–orbit": 0.01}}]}], "notes": ["In ωB97M-V the lowest dissociative ionisation here is e⁻ + In(dmae) → In + dmae⁺ (rearranged) + 2 e⁻, at 8.48 eV. It's the lowest in the other methods too.", "Of the thresholds given, the lowest whose ion keeps its own bonds is e⁻ + In(dmae) → In⁺ + dmae + 2 e⁻, at 9.55 eV.", "In ωB97M-V the lowest dissociative attachment here is e⁻ + In(dmae) → In + dmae⁻, at 2.06 eV. It's the lowest in the other methods too."]}, "structures": [{"species": "In(dmae)", "spin": "singlet", "in_ωB97X-D3(BJ)": {"parts": [{"part": "In", "count": 1, "Hirshfeld_charge_e": 0.21}, {"part": "dmae", "count": 1, "distances_Å": {"In–O": 2.07, "In–N": 2.531}, "Hirshfeld_charge_e": -0.22}], "angles_degrees": {"N–In–O": [75]}, "zero_point_energy_eV": 3.938, "atoms_Å": "In 0.000 0.000 0.000; O -0.767 -0.556 -1.841; C -0.391 -1.737 -2.467; C 0.986 -2.222 -2.000; N 1.087 -2.223 -0.534; C 0.220 -3.223 0.086; C 2.466 -2.365 -0.078; H -0.332 -1.609 -3.568; H -1.140 -2.543 -2.303; H 1.217 -3.227 -2.412; H 1.751 -1.521 -2.373; H 0.490 -4.252 -0.223; H 0.302 -3.153 1.181; H -0.828 -3.040 -0.194; H 2.903 -3.339 -0.373; H 3.083 -1.562 -0.507; H 2.506 -2.282 1.019"}}, {"species": "In(dmae)⁺", "spin": "doublet", "⟨S²⟩_in_ωB97M-V": 0.76, "starts_relaxed": {"by the learned potential": 14, "by DFT": 2}, "in_ωB97X-D3(BJ)": {"parts": [{"part": "In", "count": 1, "Hirshfeld_charge_e": 0.75, "Hirshfeld_spin": 0.69}, {"part": "dmae", "count": 1, "distances_Å": {"In–O": 1.994, "In–N": 2.298}, "Hirshfeld_charge_e": 0.25, "Hirshfeld_spin": 0.31}], "angles_degrees": {"N–In–O": [84]}, "zero_point_energy_eV": 3.966, "atoms_Å": "In 0.000 0.000 0.000; O -0.783 -0.249 -1.817; C -0.466 -1.511 -2.377; C 0.882 -2.055 -1.883; N 0.984 -2.038 -0.400; C 0.146 -3.091 0.220; C 2.387 -2.155 0.052; H -0.391 -1.394 -3.470; H -1.279 -2.232 -2.176; H 1.040 -3.082 -2.252; H 1.693 -1.420 -2.272; H 0.493 -4.088 -0.097; H 0.216 -3.023 1.314; H -0.904 -2.972 -0.084; H 2.815 -3.117 -0.275; H 2.987 -1.339 -0.374; H 2.429 -2.101 1.149"}}], "run_times": ["ωB97X-D3(BJ) relaxations of a neutral species, with its vibrations, and its single points in four functionals and with spin–orbit coupling, and its ions at that structure, its Hartree–Fock orbitals and its dipole in small fields, in PySCF, 2 runs (16 to 17 atoms): 694 to 899 s each on 8 vCPUs (AMD EPYC).", "CCSD(T) in a quadruple-zeta basis, in PySCF, 3 runs (17 atoms): 707 to 3,927 s each on 32 vCPUs (AMD EPYC).", "search over the ions' shapes, conformers and spins, with the learned potential OrbMol-v2, 2 runs (16 to 17 atoms): 30 to 144 s each on 4 vCPUs (AMD EPYC).", "ωB97X-D3(BJ) relaxations of a cation, with its vibrations, and its single points in four functionals and with spin–orbit coupling, in PySCF, 2 runs (16 to 17 atoms): 469 to 803 s each on 8 vCPUs (AMD EPYC, Intel Xeon).", "ωB97X-D3(BJ) relaxations of an anion, in PySCF (17 atoms): 337 s on 8 vCPUs (AMD EPYC).", "ωB97X-D3(BJ) relaxations of a neutral species, with its vibrations, and its single points in four functionals and with spin–orbit coupling, and its ions at that structure, its Hartree–Fock orbitals and its dipole in small fields, in PySCF (1 atoms): 58 s on 4 vCPUs (AMD EPYC).", "CCSD(T) in a quadruple-zeta basis, in PySCF, 3 runs (1 atoms): 15 to 28 s each on 4 vCPUs (AMD EPYC).", "ωB97X-D3(BJ) relaxations of a cation, with its vibrations, and its single points in four functionals and with spin–orbit coupling, in PySCF (1 atoms): 16 s on 4 vCPUs (AMD EPYC).", "ωB97X-D3(BJ) relaxations of an anion, with its vibrations, and its single points in four functionals and with spin–orbit coupling, in PySCF (1 atoms): 35 s on 4 vCPUs (AMD EPYC).", "CCSD(T) in a quadruple-zeta basis, in PySCF, 6 runs (16 atoms): 295 to 1,180 s each on 16 vCPUs (AMD EPYC, Intel Xeon).", "ωB97X-D3(BJ) relaxations of an anion, with its vibrations, and its single points in four functionals and with spin–orbit coupling, in PySCF (16 atoms): 386 s on 8 vCPUs (AMD EPYC).", "ωB97X-D3(BJ) relaxations of a cation, with a single point in ωB97M-V, in PySCF (16 atoms): 28 s on 4 vCPUs (AMD EPYC)."]}